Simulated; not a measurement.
{"formula": "Ta2Ir2SnGe", "space_group": "Pm", "property": "relaxed structure and formation energy", "method": {"name": "r²SCAN", "program": "dft", "known_error": "On alloys and other crystals with few anions or none in our tests, it missed measured formation enthalpies by 0.05 eV per atom and volumes by 1.5% on average. Its competing phases and elements may have used any of our builds. Put on one zero, their energies agreed within 0.13 meV per atom in nine of ten, but about one magnetic run in fifty ended in another state."}, "notes": ["A learned potential took the relaxation's first steps, and DFT finished it. No distortion of lower symmetry was looked for, except any that an order of spins or orbitals brings, so the crystal may be unstable against one.", "The values with spin–orbit coupling rest on a further run, with no atom moved. All the others leave it out.", "The hull is built from a list of measured and predicted phases of these elements, in the same method. Most of those were relaxed by a learned potential and then loosely by DFT, which in a few left the potential's cell as it was.", "In our tests the cohesive energies of 22 transition metals missed by 0.4 eV per atom on average, and a compound carries its elements' errors in proportion.", "A label such as Ta1 counts that element's sites, in the structure's order.", "The formation energy is relative to bcc Ta, fcc Ir, grey Sn and diamond Ge.", "Our list of phases has no other structure of this formula, so none was compared.", "In an intermetallic compound, boride, carbide or silicide of a transition metal, the gap in r²SCAN can be too wide as well as too narrow."], "values": {"formation_energy_eV_per_atom": -0.645, "energy_above_hull_meV_per_atom": 17, "cohesive_energy_eV_per_atom": 6.86, "band_gap_eV": 1.11, "gap_is_direct": false, "least_direct_gap_eV": 1.33, "density_g_per_cm3": 13.78, "volume_Å3_per_atom": 18.84, "magnetic_order": "none", "formation_energy_with_spin_orbit_eV_per_atom": -0.649, "band_gap_with_spin_orbit_eV": 1.08, "least_direct_gap_with_spin_orbit_eV": 1.23, "dimensions_of_bonding": 3, "is_polar": true, "nearest_neighbours_Å": {"Ta–Ir": 2.56, "Ir–Ge": 2.58, "Ir–Sn": 2.64}, "neighbours": {"Ta1": "4 Ir (2 at 2.57 and 2 at 2.62 Å), 5 Ge (1 at 3.00, 2 at 3.03 and 2 at 3.04 Å) and 1 Sn at 3.08 Å", "Ta2 and Ta8": "4 Ir at 2.62 to 2.68 Å, 2 Ge at 3.02 to 3.08 Å and 4 Sn at 3.03 to 3.09 Å", "Ta3 and Ta5": "4 Ir at 2.59 to 2.77 Å, 3 Ge at 2.99 to 3.03 Å and 3 Sn at 3.06 to 3.11 Å", "Ta4 and Ta6": "4 Ir at 2.56 to 2.71 Å, 2 Sn at 3.02 to 3.05 Å and 4 Ge at 3.02 to 3.05 Å", "Ta7": "4 Ir (2 at 2.65 and 2 at 2.66 Å), 1 Ge at 3.01 Å and 5 Sn (2 at 3.05, 2 at 3.06 and 1 at 3.12 Å)", "Ir1, Ir4 and Ir6": "4 Ta at 2.56 to 2.65 Å, 3 Ge at 2.59 to 2.63 Å and 1 Sn at 2.68 to 2.70 Å", "Ir2": "4 Sn (1 at 2.64, 2 at 2.65 and 1 at 2.66 Å) and 4 Ta (2 at 2.66, 1 at 2.68 and 1 at 2.71 Å)", "Ir3, Ir7 and Ir8": "4 Ta at 2.59 to 2.71 Å, 2 Ge at 2.58 to 2.61 Å and 2 Sn at 2.67 to 2.69 Å", "Ir5": "1 Ge at 2.59 Å, 4 Ta (1 at 2.62, 2 at 2.63 and 1 at 2.77 Å) and 3 Sn (2 at 2.66 and 1 at 2.67 Å)", "Sn1, Sn2, Sn3 and Sn4": "4 Ir at 2.64 to 2.70 Å and 6 Ta at 3.02 to 3.12 Å", "Ge1, Ge2, Ge3 and Ge4": "4 Ir at 2.58 to 2.63 Å and 6 Ta at 2.99 to 3.08 Å"}, "lowest_mixture_of_other_formulas": [{"formula": "TaIrGe", "space_group": "F-43m", "share_of_atoms": 0.5, "formation_energy_eV_per_atom": -0.703, "structure_is_from": "Alexandria"}, {"formula": "TaIrSn", "space_group": "F-43m", "share_of_atoms": 0.5, "formation_energy_eV_per_atom": -0.62, "structure_is_by_analogy": true}], "energy_above_that_mixture_meV_per_atom": 17}, "structure": {"cell": {"a": 10.549, "b": 4.305, "c": 10.559, "beta": 109.48}, "sites": [["Ta", "1a", 0, 0, 0], ["Ta", "1a", 0.2444, 0, 0.7519], ["Ta", "1a", 0.4943, 0, 0.4901], ["Ta", "1a", 0.7496, 0, 0.2475], ["Ta", "1b", 0.1217, 0.5, 0.367], ["Ta", "1b", 0.3703, 0.5, 0.1227], ["Ta", "1b", 0.6263, 0.5, 0.8763], ["Ta", "1b", 0.8696, 0.5, 0.6219], ["Ir", "1a", 0.2437, 0, 0.9993], ["Ir", "1a", 0.4975, 0, 0.7479], ["Ir", "1a", 0.7407, 0, 0.4913], ["Ir", "1a", 0.9994, 0, 0.2437], ["Ir", "1b", 0.12, 0.5, 0.6289], ["Ir", "1b", 0.3699, 0.5, 0.3648], ["Ir", "1b", 0.6289, 0.5, 0.128], ["Ir", "1b", 0.8779, 0.5, 0.878], ["Sn", "1a", 0.4977, 0, 0.9995], ["Sn", "1a", 0.7479, 0, 0.7471], ["Sn", "1a", 0.9969, 0, 0.4966], ["Sn", "1b", 0.3704, 0.5, 0.6206], ["Ge", "1a", 0.2468, 0, 0.2459], ["Ge", "1b", 0.1217, 0.5, 0.8748], ["Ge", "1b", 0.6213, 0.5, 0.3702], ["Ge", "1b", 0.8742, 0.5, 0.123]], "relaxed_in": "r²SCAN", "before_relaxation": {"source": "a calculated one from the Open Quantum Materials Database", "space_group": "Pm", "cell": {"a": 10.612, "b": 4.331, "c": 10.623, "beta": 109.49}, "sites": [["Ta", "1a", 0, 0, 0], ["Ta", "1a", 0.2447, 0, 0.7518], ["Ta", "1a", 0.4946, 0, 0.4903], ["Ta", "1a", 0.7496, 0, 0.2476], ["Ta", "1b", 0.1218, 0.5, 0.3669], ["Ta", "1b", 0.3702, 0.5, 0.1226], ["Ta", "1b", 0.6265, 0.5, 0.8765], ["Ta", "1b", 0.87, 0.5, 0.6221], ["Ir", "1a", 0.2435, 0, 0.9991], ["Ir", "1a", 0.4979, 0, 0.7482], ["Ir", "1a", 0.741, 0, 0.4915], ["Ir", "1a", 0.9993, 0, 0.2435], ["Ir", "1b", 0.1204, 0.5, 0.6289], ["Ir", "1b", 0.3701, 0.5, 0.3649], ["Ir", "1b", 0.6288, 0.5, 0.1283], ["Ir", "1b", 0.8781, 0.5, 0.8782], ["Sn", "1a", 0.4976, 0, 0.9996], ["Sn", "1a", 0.7482, 0, 0.7471], ["Sn", "1a", 0.9972, 0, 0.4964], ["Sn", "1b", 0.3708, 0.5, 0.6205], ["Ge", "1a", 0.2469, 0, 0.246], ["Ge", "1b", 0.1219, 0.5, 0.8747], ["Ge", "1b", 0.6215, 0.5, 0.3706], ["Ge", "1b", 0.874, 0.5, 0.1231]]}}, "notes_on_the_results": {"notes": ["No moments survive from a start with parallel spins.", "The band gap is indirect, from the zone-boundary point k = (0.5, 0.5, −0.5) to the zone-boundary point k = (0, 0.5, 0). The least direct gap lies at Γ. Here k is in the reciprocal axes of the conventional cell."]}, "run_times": {"relaxation_and_ground_state": ["The learned potential PET-MAD, first guess at the structure, which DFT may not use (24 atoms): 21 s on 4 vCPUs (AMD EPYC).", "r²SCAN single point, 2 runs (24 atoms): 20 s (84 k-points) and 30 s (24 k-points, spin-polarised) on 16 vCPUs.", "r²SCAN single point (24 atoms, 16 k-points): 27 s on 4 vCPUs (Intel Xeon).", "r²SCAN relaxation (24 atoms, 24 k-points, 5 steps): 26 s on 16 vCPUs (Intel Xeon).", "r²SCAN single point with band energies, 2 runs (24 atoms, 24 k-points): 26 s (bands at 72 k-points) and 51 s (bands at 31 k-points) on 16 vCPUs.", "r²SCAN+SOC single point with band energies (24 atoms, 16 k-points, bands at 12 k-points): 56 s on 16 vCPUs (Intel Xeon).", "Together these used 59 vCPU-minutes."]}}